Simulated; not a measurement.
{"formula": "Fe14ZnGa", "space_group": "Cmmm", "property": "Bader charges", "method": {"name": "r²SCAN, with Bader's analysis of the density", "program": "our DFT code", "known_error": "In our tests on over 100 crystals, our DFT code's and VASP's mean charges of an element differed by 0.01 e in the median, and by about 0.3 e at most, in perchlorates, where our DFT code's match a calculation with all the electrons."}, "notes": ["Sites are numbered by element in the order of the structure's list, and are given only where an element's atoms differ by 0.05 e or more.", "A Bader charge is not an oxidation state: in a salt it's usually smaller, and in an alloy it also counts how the atoms share the space.", "Our own script averages the atoms' charges, and gives any maximum of the density on a bond between two like atoms of a non-metal or metalloid to those atoms.", "Electrons between the atoms, as in an electride, count as an atom's unless the density has a maximum there.", "The remaining notes are on the crystal's structure and ground state.", "r²SCAN puts the magnetic metals Cr, Fe and Co too low in energy beside many of their compounds, so one that has been made can seem unstable, most of all where that element is among its competing phases.", "r²SCAN can give a metal moments that are too large, or that the real one lacks, and can choose the wrong order."], "structure": {"cell": {"a": 5.883, "b": 8.06, "c": 8.05}, "sites": [["Fe", "2a", 0, 0, 0], ["Fe", "2b", 0.5, 0, 0], ["Fe", "4e", 0.25, 0.25, 0], ["Fe", "4f", 0.25, 0.25, 0.5], ["Fe", "8n", 0, 0.249, 0.2527], ["Fe", "8o", 0.2516, 0, 0.2446], ["Zn", "2c", 0.5, 0, 0.5], ["Ga", "2d", 0, 0, 0.5]], "relaxed_in": "r²SCAN", "starting_structure": "a calculated one from the Alexandria database"}, "values": {"mean_charges_e": {"Fe": 0.02, "Zn": -0.11, "Ga": -0.16}, "charges_of_unlike_sites_e": {"Fe1": 0.0, "Fe2": -0.02, "Fe3": 0.04, "Fe4": 0.03, "Fe5": 0.01, "Fe6": 0.02}, "mean_basin_volumes_Å3": {"Fe": 11.8, "Zn": 12.1, "Ga": 13.2}}, "ground_state": {"method": "r²SCAN", "program": "our DFT code", "energy_above_hull_meV_per_atom": 15, "magnetic_order": "ferromagnetic"}, "run_times": {"this_property": ["Our DFT code, r²SCAN single point with Bader charges (16 atoms, 1,152 k-points, spin-polarised): 97 s on 16 vCPUs (AMD EPYC)."]}}